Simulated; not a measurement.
{"formula": "Hf3Fe5P4", "space_group": "Pm", "property": "magnetic ground state among collinear orders", "method": {"name": "r²SCAN", "program": "dft", "known_error": "On metals of V to Ni other than oxides and halides in our tests, it told rightly whether a magnet has a net moment or is an antiferromagnet in 82 of 96, made strong magnets' net moments 14% too large on average, and gave moments to 13 of 22 that have no magnetic order. Its competing phases and elements may have used any of our builds. Put on one zero, their energies agreed within 0.13 meV per atom in nine of ten, but about one magnetic run in fifty ended in another state."}, "notes": ["The moments are spins alone, and a site's is that within a sphere whose radius is about 0.4 of its atom's shortest bond.", "A label such as Hf2 counts that element's sites, in the structure's order.", "The values with spin–orbit coupling rest on a further run, with no atom moved and the spins started along c. All the others leave it out.", "r²SCAN puts the magnetic metals Cr, Fe and Co too low in energy beside many of their compounds, so one that has been made can seem unstable, most of all where that element is among its competing phases.", "Plain r²SCAN's moments in the antiferromagnetic metals that we tested were about right where the measured ones are large, but 1 to 2 μB too high where those are about 2 μB or less. Plain r²SCAN also gives moments, small or large, to many metals that have no magnetic order.", "In square sheets of Fe in tetrahedra, r²SCAN gives moments that are too large, and often a gap. Real crystals with such sheets are mostly metals, with smaller moments or, as in FeSe and LiFeAs, no magnetic order."], "caution": "Some of these results are doubtful; see the notes after them.", "structure": {"cell": {"a": 6.18, "b": 3.639, "c": 7.111, "beta": 92.14}, "sites": [["Hf", "1a", 0, 0, 0], ["Hf", "1a", 0.4907, 0, 0.8467], ["Hf", "1b", 0.548, 0.5, 0.4812], ["Fe", "1a", 0.3807, 0, 0.2245], ["Fe", "1a", 0.8869, 0, 0.6022], ["Fe", "1b", 0.0505, 0.5, 0.33], ["Fe", "1b", 0.1589, 0.5, 0.7215], ["Fe", "1b", 0.6712, 0.5, 0.1121], ["P", "1a", 0.2444, 0, 0.5198], ["P", "1a", 0.7509, 0, 0.2873], ["P", "1b", 0.3047, 0.5, 0.0612], ["P", "1b", 0.7892, 0.5, 0.8029]], "relaxed_in": "r²SCAN", "starting_structure": "a guess, made by putting other elements into another crystal's structure, and relaxing or resizing it with learned potentials"}, "values": {"magnetic_order": "antiferromagnetic", "kind_of_order_is_decided_in_this_method": true, "net_moment_μB_per_formula_unit": 0.0, "site_moments_μB": {"Hf2": [0.07, -0.07], "Hf3": [0.06, -0.06], "Fe1": [0.95, -0.95], "Fe2": [2.24, -2.24], "Fe3": [2.83, -2.83], "Fe4": [2.2, -2.2], "Fe5": [1.04, -1.04]}, "with_spin_orbit": {"sizes_of_spin_moments_μB": {"Fe": {"from": 0.94, "to": 2.83}}}, "without_it_on_the_same_k_points": {"sizes_of_spin_moments_μB": {"Fe": {"from": 0.95, "to": 2.83}}}, "list_of_orders": [{"order": "the ground state's order (spins opposed in none of the Fe2–Fe4 pairs at 2.62 Å, all of the Fe1–Fe5 pairs at 2.70 Å, all of the Fe3–Fe5 pairs at 2.78 Å, none of the Fe3–Fe4 pairs at 2.82 Å and none of the Fe4–Fe5 pairs at 4.11 Å)", "energy_meV_per_magnetic_atom": -7.7}, {"order": "spins opposed in none of the Fe2–Fe4 pairs at 2.62 Å, all of the Fe1–Fe5 pairs at 2.70 Å, all of the Fe3–Fe5 pairs at 2.78 Å, none of the Fe3–Fe4 pairs at 2.82 Å and all of the Fe4–Fe5 pairs at 4.11 Å", "energy_meV_per_magnetic_atom": 0}, {"order": "spins opposed in none of the Fe2–Fe4 pairs at 2.62 Å, all of the Fe1–Fe5 pairs at 2.70 Å, all of the Fe3–Fe5 pairs at 2.78 Å, all of the Fe3–Fe4 pairs at 2.82 Å and all of the Fe4–Fe5 pairs at 4.11 Å", "energy_meV_per_magnetic_atom": 3.7}, {"order": "spins opposed in all of the Fe2–Fe4 pairs at 2.62 Å, all of the Fe1–Fe5 pairs at 2.70 Å, all of the Fe3–Fe5 pairs at 2.78 Å, none of the Fe3–Fe4 pairs at 2.82 Å and all of the Fe4–Fe5 pairs at 4.11 Å", "energy_meV_per_magnetic_atom": 43}]}, "ground_state": {"method": "r²SCAN", "program": "dft", "energy_above_hull_meV_per_atom": 46}, "notes_on_the_results": {"notes": ["By their coarse meshes of k-points, the list's energies can be several meV off.", "Spins are parallel out to 2.60 Å, and opposed in all of the Fe1–Fe5 pairs at 2.70 Å and in all of the Fe3–Fe5 pairs at 2.76 Å.", "This is the lowest state found from 46 collinear starts. The list's distances and energies, per Fe, are from rougher runs with fewer k-points, on the structure relaxed from parallel spins. With the two compared states relaxed and with the full k-points, this state lies 34 meV per Fe below parallel spins. The list leaves out further states, from +7.3 up.", "This order ends lower than in the list, after a relaxation that shifts atoms by up to 0.06 Å."]}}